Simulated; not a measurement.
{"formula": "Rb2CeYSe4", "space_group": "P2/m", "property": "electric field gradients and quadrupole couplings", "method": {"name": "r²SCAN+rVV10", "program": "dft", "known_error": "In our tests on 74 crystals, none a known magnet or with a U, 83 quadrupole couplings lay typically 10% from the measured ones, but small ones can be far off, and in four salts with nearly degenerate d orbitals Fe's Mössbauer splittings were mostly 1.6 to 3 times too large."}, "notes": ["The gradients are for atoms at rest. Vzz is the tensor's principal value of largest size. A coupling is the size of eQVzz/h, for the isotope's tabulated quadrupole moment Q (Stone, IAEA, INDC(NDS)-0833, 2021). A site's number counts its element's sites in the structure's order.", "Spin–orbit coupling is left out, which can move the gradients at and beside Ce. In our tests it moved some heavy elements' by next to nothing, and Bi's in Bi₂Se₃ by over half.", "The gradients are those of the magnetic state, whose order, uneven filling of the orbitals or slight distortion can give a site a gradient or an asymmetry that the structure's symmetry forbids. Where it makes a site's atoms differ, the largest is given. An NQR line leaves out the hyperfine field of that order, which would split it.", "The remaining notes are on the crystal's structure and ground state.", "r²SCAN leaves the 4f electron of trivalent Ce at the Fermi level, which can make an insulator a metal. A partly filled 4f shell has several states in r²SCAN, and a calculation can end in one that is up to 0.1 eV per atom above the lowest.", "r²SCAN+rVV10 can choose the wrong magnetic order, or give one to a crystal that really has none."], "caution": "The crystal's structure or ground state is in some doubt; see the notes after the results.", "values": {"sites": {"Rb1": {"Vzz_1e21_V_per_m2": -4.42, "asymmetry": 0.07, "Vzz_axis": "at 45° to its shortest bond (to Se)", "isotope": "87Rb", "quadrupole_coupling_size_MHz": 14.3, "highest_NQR_line_MHz": 7.14}, "Rb2": {"Vzz_1e21_V_per_m2": -5.14, "asymmetry": 0.08, "Vzz_axis": "at 44° to its shortest bond (to Se)", "isotope": "87Rb", "quadrupole_coupling_size_MHz": 16.6, "highest_NQR_line_MHz": 8.3}, "Ce": {"Vzz_1e21_V_per_m2": null}, "Y": {"Vzz_1e21_V_per_m2": 1.63, "asymmetry": 0.03}, "Se1": {"Vzz_1e21_V_per_m2": 2.75, "asymmetry": 0.54}, "Se2": {"Vzz_1e21_V_per_m2": -2.89, "asymmetry": 0.53}}}, "structure": {"cell": {"a": 7.445, "b": 4.296, "c": 8.269, "beta": 107.42}, "sites": [["Rb", "1a", 0, 0, 0], ["Rb", "1e", 0.5, 0.5, 0], ["Ce", "1f", 0, 0.5, 0.5], ["Y", "1g", 0.5, 0, 0.5], ["Se", "2m", 0.2427, 0, 0.7018], ["Se", "2n", 0.2751, 0.5, 0.3013]], "relaxed_in": "r²SCAN+rVV10", "starting_structure": "a calculated one from the Alexandria database"}, "ground_state": {"method": "r²SCAN+rVV10", "program": "dft", "energy_above_hull_meV_per_atom": 6, "magnetic_order": "antiferromagnetic", "kind_of_order_is_decided_in_this_method": false}, "notes_on_the_results": {"notes": ["In 10²¹ V/m², Vzz comes out as +3.73 (asymmetry 0.25) at Ce. That isn't given as a value, since the f shell may be partly filled, and this calculation can't be relied on for which of its orbitals are filled.", "The remaining notes are on the crystal's structure and ground state.", "The magnetic order is undecided, since the lowest states are too close to rank with confidence.", "The gap depends on the order: in r²SCAN+rVV10 and on the same k-points, another state, with a net moment of 1.0 μB per formula unit, has a gap that is 0.07 eV narrower.", "Beside the open 4f shell of trivalent Ce, the gap in r²SCAN+rVV10 usually opens at the 4f levels, and one of this size was typically a third of HSE06's in our tests."]}, "run_times": {"this_property": ["r²SCAN+rVV10 single point with electric field gradients (16 atoms, 80 k-points, spin-polarised): 68 s on 16 vCPUs (Intel Xeon)."]}}